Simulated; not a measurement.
{"formula": "CaCO3", "space_group": "P321", "property": "effective masses", "method": {"name": "r²SCAN without spin–orbit coupling or phonons, as the bare bands' conductivity masses, averaged over each edge's carriers at 300 K", "program": "The DFT code and BoltzTraP2 26.3.1", "known_error": "We have no test on bands as narrow as its holes', whose masses depend strongly on the functional, and whose real carriers often hop as small polarons, while in our tests the electrons' masses of 12 semiconductors were 8% off HSE06's."}, "notes": ["A carrier's mass is the harmonic mean over directions.", "The distance to the next band is the least at one k-point, among the states within 0.1 eV of the edge.", "The remaining notes are on the crystal's structure and ground state.", "The gap in r²SCAN is typically 20 to 30% too narrow, by our tests."], "structure": {"cell": {"a": 4.978, "c": 8.618}, "sites": [["Ca", "1a", 0, 0, 0], ["Ca", "2d", "1/3", "2/3", 0.3347], ["C", "1b", 0, 0, 0.5], ["C", "2d", "1/3", "2/3", 0.8296], ["O", "3f", 0.7417, 0, 0.5], ["O", "6g", 0.077, 0.4063, 0.8297]], "relaxed_in": "r²SCAN", "starting_structure": "a calculated one from the Materials Project"}, "values": {"electron_mass_mₑ": 2.1, "electron_masses_by_direction_mₑ": {"in the ab plane": 2.3, "along c": 1.9}, "electron_density_of_states_mass_mₑ": 2.0, "effective_density_of_conduction_states_at_300_K_per_cm3": 7e+19, "conduction_bottom_at": "A", "distance_to_the_next_conduction_band_eV": 0.12, "hole_mass_mₑ": 3.6, "hole_masses_by_direction_mₑ": {"in the ab plane": 2.8, "along c": 9.0}, "hole_density_of_states_mass_mₑ": 9.1, "effective_density_of_valence_states_at_300_K_per_cm3": 6.8e+20, "valence_top_at": "M", "distance_to_the_next_valence_band_eV": 0.02}, "ground_state": {"method": "r²SCAN", "program": "dft", "energy_above_hull_meV_per_atom": 8, "magnetic_order": "none"}, "notes_on_the_results": {"notes": ["The remaining notes are on the crystal's structure and ground state.", "The crystal's relaxation began in space group C2 with 15 atoms in the primitive cell, and ended within 0.03 Å of the higher symmetry of space group P321.", "The crystal lies 8 meV per atom above another structure of this formula, a measured one (COD 9000965) in space group R-3c."]}, "run_times": {"this_property": ["r²SCAN single point with band energies, 5 runs (15 atoms, 48 k-points): from 11 s (bands at 95 k-points) to 22 s (bands at 320 k-points) on 16 vCPUs (AMD EPYC), summing to 84 s.", "BoltzTraP2, band interpolation and Boltzmann transport (15 atoms, 7 bands, 564 irreducible k-points): 9 s on 4 vCPUs (AMD EPYC).", "Together these used 23 vCPU-minutes."]}}